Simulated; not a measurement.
{"formula": "Au5In3", "space_group": "Cmmm", "property": "Mössbauer parameters", "of": {"nucleus": "197Au"}, "method": {"name": "r²SCAN", "program": "dft", "known_error": "Those of linear gold(I) were 11 to 38% too small, and those of square-planar gold(III) up to 1.9 mm/s off, most of all where the measured one is near zero."}, "notes": ["Spin–orbit coupling is left out, which can move the gradients at and beside Au and In. In our tests it moved some heavy elements' by next to nothing, and Bi's in Bi₂Se₃ by over half.", "Where the asymmetry is near 1, the signs and Vzz's axis say little."], "values": {"sites": {"Au1": {"isomer_shift_mm_per_s": null, "quadrupole_splitting_mm_per_s": -0.68, "Vzz_1e21_V_per_m2": -5.65, "asymmetry": 0.94, "Vzz_axis": "along b"}, "Au2": {"isomer_shift_mm_per_s": null, "quadrupole_splitting_mm_per_s": -1.04, "Vzz_1e21_V_per_m2": -8.96, "asymmetry": 0.79, "Vzz_axis": "at 13° to its shortest bond (to Au)"}, "Au3": {"isomer_shift_mm_per_s": null, "quadrupole_splitting_mm_per_s": 0.37, "Vzz_1e21_V_per_m2": 3.23, "asymmetry": 0.77, "Vzz_axis": "along a"}}}, "structure": {"cell": {"a": 7.604, "b": 8.953, "c": 4.537}, "sites": [["Au", "2a", 0, 0, 0], ["Au", "4e", 0.25, 0.25, 0], ["Au", "4h", 0.2795, 0, 0.5], ["In", "2b", 0.5, 0, 0], ["In", "4j", 0, 0.2187, 0.5]], "relaxed_in": "r²SCAN", "starting_structure": "a calculated one from the Alexandria database"}, "ground_state": {"method": "r²SCAN", "program": "dft", "energy_above_hull_meV_per_atom": 103, "magnetic_order": "none"}, "notes_on_the_results": {"notes": ["The parameters are for atoms at rest. Velocities are for the γ ray of 77.3 keV. The splitting has the sign of eQVzz, for the ground level's tabulated quadrupole moment Q of +547 mb (Stone, IAEA, INDC(NDS)-0833, 2021). A site's number counts its element's sites in the structure's order.", "At Au1 the isomer shift comes out as −0.51 mm/s.", "At Au2 the isomer shift comes out as +1.50 mm/s.", "At Au3 the isomer shift comes out as +1.83 mm/s.", "By Löwdin's projections in the DFT code, Au1's d orbitals hold 9.74 electrons, and dxy + dx²−y² − (dxz + dyz)/2 − dz² is +0.02, with z along the axis of Vzz; Au2's d orbitals hold 9.70 electrons, and dxy + dx²−y² − (dxz + dyz)/2 − dz² is −0.03, with z along the axis of Vzz; Au3's d orbitals hold 9.69 electrons, and dxy + dx²−y² − (dxz + dyz)/2 − dz² is +0.02, with z along the axis of Vzz. These counts move charge from anions to cations, so they compare only between sites with like neighbours, and to about 0.03 electron. A positive imbalance makes Vzz more positive, but uneven p orbitals, which aren't counted, often outweigh it.", "The isomer shift is against a source in Pt, from the density at the nucleus by a straight line that is fitted to the measured shifts of 12 sites. It misses those by nearly a fifth of their range, so the shift isn't given as a value.", "The remaining notes are on the crystal's structure and ground state.", "Started from a learned potential's guess instead, DFT relaxes the crystal into another form, with space group Cmmm and 19.90 Å³ per atom, which is 8 meV per atom lower.", "Another structure of this formula, one from Alexandria in space group Cmcm, lies 69 meV per atom below the crystal."]}, "run_times": {"this_property": ["r²SCAN single point with electric field gradients (8 atoms, 2,430 k-points): 3.4 min on 4 vCPUs (Intel Xeon).", "r²SCAN single point with electric field gradients on a coarser k-mesh as a check (8 atoms, 1,296 k-points): 92 s on 4 vCPUs (Intel Xeon).", "r²SCAN single point (8 atoms, 588 k-points): 43 s on 4 vCPUs (Intel Xeon).", "Together these used 23 vCPU-minutes."]}}